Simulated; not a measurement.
{"film": "amorphous MgAl₂O₄", "guest": "Mg", "method": "Plane-wave PAW DFT in our DFT code, at Γ, in fixed periodic cells with one added atom of the guest. Many starts were proposed by a learned potential, and r²SCAN found every structure here, with a cutoff of 330 eV, coarse grids and a held total spin. Energies are single points at those structures, with a free spin and the program's search for lower electronic states, in r²SCAN, r²SCAN+rVV10 and PBEsol at 570 eV, and in HSE06 and DD-PBE0 at 510 eV. (The cutoffs are smooth, and the program's warnings quote their upper ends, 10% higher.) Another method may prefer another site, spin or path than r²SCAN's. DD-PBE0 is PBE0 with 1/ε∞ of exact exchange, here 0.36. A full shell with a wide gap was tested for a magnetic state only in r²SCAN. There is no spin–orbit coupling, and no thermal or zero-point term. A cell's highest filled and lowest empty Kohn–Sham levels are given where they lie at the guest, shifted for its images, which can put them outside the gap.", "cells": "The film is modelled by 6 periodic cells, with no surface, which were chosen from 8 for a low energy and a wide gap. First the learned potential PET-MAD-S 1.6 quenched them from the melt at a median rate of about 60 K/ps, with springs to keep hot anions from pairing. r²SCAN, in an earlier build of our DFT code, then aged each by keeping whichever of over 100 local disturbances lowered it, and r²SCAN+rVV10 relaxed it to zero stress. This record uses 2 of them.", "check_against_measurements": "We found no measured energy of solution or charge level to check these against. Ten ions' bonds in silica, two silicate glasses and As₂Se₃ were a mean of 3.7% from those in X-ray absorption, and mostly too long, which missed our mark of 3%. The measured ions have compensating charges nearby, which these lack, and six are in a glass of another composition.", "known_errors": "Cells scatter by a median 0.14 eV, and in 10 trials another seed's first search moved the stablest energy by a mean of 0.15 eV (each about 6% of a typical one), and at worst by 0.65 eV. In cells four times as large, 9 energies at charge +1 moved by a mean of 0.02 eV (about 1%), 16 at +2 by 0.10 eV (2%), and 10 at higher charges by 0.25 eV (5%), and at worst by 0.53 eV. About a tenth of charged sites have a potential that is centred away from the guest, and can be further off. VASP's r²SCAN, at the same structures, differed from 21 energies of solution by a mean of 0.04 eV (1.5%). A search twice as hard found a site over 0.1 eV lower for 16 of 81 charges, and ended that much higher for 3. Real films have rarer and deeper sites, and other defects, than a few small cells do, and their density may differ.", "film_alone": {"atoms_in_a_cell": {"Al": 30, "Mg": 15, "O": 60}, "density_g_per_cm3": 3.11, "r²SCAN_permittivity_at_Γ_as_a_median_of_three_cells": {"static": 8.49, "optical": 2.79}, "gap_at_Γ_eV": {"r²SCAN": 4.29, "r²SCAN+rVV10": 4.22, "PBEsol": 3.54, "HSE06": 5.33, "DD-PBE0": 7.17}}, "definitions": "An energy of solution is that of moving one atom from its own crystal (hcp Mg, relaxed in each semilocal method on a dense mesh), or from the vacuum, to the lowest site found in a cell. Any electrons go to or from the middle of that method's gap. A real contact sets another Fermi level, and each eV higher adds the charge × 1 eV, so a negative energy needn't mean that the metal dissolves. A charge is the whole cell's, and needn't be the guest's oxidation state. Its images are corrected by Kumagai and Oba's scheme. Charges from 0 to +2 were tried. A learned potential relaxed over 100 starts in a cell, in its voids and its bonds, and at each charge r²SCAN relaxed the lowest few and some others. In cell 1 r²SCAN also started from low sites found there for Ir, Ti and W. In cell 2 r²SCAN also started from low sites found there for Mo, Zn and Rh. The guest replaces no atom, so a slow reaction with the film could end lower. A charge has values only if r²SCAN leaves no loose electron, hole or spin in the film in at least half of the cells, though the film's own bonds may take up or give a pair of electrons. A level under 0 or over the gap lies in a band. Two of the film's atoms count as bonded up to 0.33 Å over their covalent radii's sum, unless both are Si, Ge, B or P and they share two or more N, O or C neighbours. A bond is listed as broken or made only if their distance also changes by over 0.5 Å, and a metal's contacts with metals, Si or Ge aren't listed.", "stablest_charge_at_mid-gap": {"r²SCAN": "+2", "r²SCAN+rVV10": "+2", "PBEsol": "+2", "HSE06": "+2", "DD-PBE0": "+2"}, "its_mean_energy_of_solution_eV": {"from_its_crystal": {"r²SCAN": -2.04, "r²SCAN+rVV10": -2.23, "PBEsol": -2.23}, "from_the_free_atom": {"r²SCAN": -3.75, "r²SCAN+rVV10": -4.05, "PBEsol": -3.95, "HSE06": -4.04, "DD-PBE0": -4.5}}, "mean_charge_levels_over_the_valence_edge_eV": {"r²SCAN": {"+2/0": 3.7}, "r²SCAN+rVV10": {"+2/0": 3.67}, "PBEsol": {"+2/0": 3.23}, "HSE06": {"+2/0": 4.53}, "DD-PBE0": {"+2/0": 5.68}}, "methods_agree_on": {"the_stablest_charge": true, "the_sign_from_its_crystal": true, "the_sign_from_the_free_atom": true}, "by_charge": {"0": {"mean_from_its_crystal_eV": {"r²SCAN": 1.06, "r²SCAN+rVV10": 0.89, "PBEsol": 0.7}, "mean_from_the_free_atom_eV": {"r²SCAN": -0.65, "r²SCAN+rVV10": -0.92, "PBEsol": -1.02, "HSE06": -0.31, "DD-PBE0": -0.32}, "r²SCAN_lowest_sites": {"cell 1": {"from_its_crystal_eV": 1.36, "film's_bonds_changed": {"broken": {"Al–O": 1}, "made": {"Mg–O": 5}}, "neighbours_Å": "O 1.93, O 1.97, O 1.99, O 2.05, O 2.46", "guest's_Bader_charge_e": 1.74, "cell's_moment_μB": 0, "atoms_within_3.6_Å_of_the_guest_xyz": "O 0.41 -1.04 1.57; O -1.48 -0.40 -1.24; O 0.88 1.58 -0.83; O -1.34 1.38 0.71; O 1.51 -0.88 -1.73; Al 1.06 0.74 -2.38; Al -2.32 1.11 -0.86; O -0.14 -2.73 -0.78; Al 1.32 -2.55 0.55; Al -1.15 -1.53 2.30; Al -1.98 -2.20 -0.86; Mg 2.34 1.93 0.56; Al -0.50 3.05 -0.05; O -2.06 -2.15 0.95; Al 3.03 -0.93 -0.64; Al -1.70 1.39 2.45; O -1.48 2.53 -1.54; Al 0.81 -2.48 -2.28; O 0.67 3.14 1.31; Mg 1.89 -0.51 2.87"}, "cell 2": {"from_its_crystal_eV": 0.75, "film's_bonds_changed": {"broken": {"Al–O": 1, "Mg–O": 3}, "made": {"Mg–O": 2}}, "neighbours_Å": "O 2.00, O 2.00, O 2.08, O 2.17, O 2.22, O 2.26", "cell's_moment_μB": 0, "atoms_within_3.6_Å_of_the_guest_xyz": "O 0.63 0.36 -1.87; O -1.70 -0.86 -0.62; O -0.55 1.99 -0.28; O 0.73 -2.00 0.42; O -1.11 0.52 1.85; O 1.53 0.35 1.62; Al -1.86 1.76 0.82; Al 1.58 -1.40 1.87; Mg -1.01 -0.86 -2.52; Al 0.35 1.31 2.52; Al 0.03 2.21 -1.95; Al 1.87 -2.13 -0.99; Mg -1.22 -2.89 -0.43; O 3.06 -0.96 -0.07; Mg -1.70 -1.40 2.42; O 0.14 -2.66 -1.95; Al 3.17 0.75 0.58; Al -3.35 -0.38 -0.18; O 2.48 2.42 0.51; O 0.26 -1.77 3.04"}}}, "+2": {"mean_from_its_crystal_eV": {"r²SCAN": -2.04, "r²SCAN+rVV10": -2.23, "PBEsol": -2.23}, "mean_from_the_free_atom_eV": {"r²SCAN": -3.75, "r²SCAN+rVV10": -4.05, "PBEsol": -3.95, "HSE06": -4.04, "DD-PBE0": -4.5}, "r²SCAN_lowest_sites": {"cell 1": {"from_its_crystal_eV": -1.73, "charge_correction_in_that_eV": 0.88, "film's_bonds_changed": {"broken": {"Mg–O": 1}}, "neighbours_Å": "O 1.97, O 2.03, O 2.04, O 2.10, O 2.40", "guest's_Bader_charge_e": 1.75, "cell's_moment_μB": 0, "atoms_within_3.6_Å_of_the_guest_xyz": "O -0.85 -0.89 1.53; O 0.42 1.99 0.02; O -1.70 -0.64 -0.93; O 1.06 -0.58 -1.71; O 1.99 -0.48 1.25; Al 2.46 -0.75 -0.48; Al -0.93 2.49 -1.11; Al -2.11 -1.89 0.66; Mg 0.86 -1.77 2.35; Al -1.34 -0.38 -2.77; Al -3.02 0.50 -0.53; O -1.49 1.39 -2.36; O -2.38 2.04 0.01; O 1.77 -2.56 -0.51; Al -1.21 0.12 2.97; O 2.91 0.98 -0.96; Al 2.20 2.39 -0.22; Al 0.83 -2.46 -2.20; Mg -0.08 3.04 1.70; Mg 1.95 1.14 -2.72; O -1.09 1.84 2.84"}, "cell 2": {"from_its_crystal_eV": -2.36, "charge_correction_in_that_eV": 0.55, "film's_bonds_changed": {"broken": {"Al–O": 3, "Mg–O": 11}, "made": {"Al–O": 4, "Mg–O": 8}}, "neighbours_Å": "O 1.93, O 2.09, O 2.12, O 2.14, O 2.19", "guest's_Bader_charge_e": 1.75, "cell's_moment_μB": 0, "atoms_within_3.6_Å_of_the_guest_xyz": "O -0.83 0.56 -1.65; O 1.33 1.15 1.12; O -1.90 -0.19 0.92; O 1.97 -0.76 -0.34; O 0.13 -2.07 0.69; Al 1.89 -1.73 1.23; Mg -0.90 -1.45 2.30; O 0.33 -2.14 -2.08; O -1.04 2.24 1.76; Al -1.11 2.27 -1.72; Al 1.93 -1.41 -1.95; Al 2.97 0.64 0.60; Al -2.50 1.58 0.93; Mg -1.26 -1.02 -2.70; Al 0.08 -3.13 -0.67; Mg 0.58 3.02 1.03; Mg 1.06 0.71 3.03; O 0.25 3.19 -0.97; O 1.11 -1.56 2.84"}}}}, "charges_with_no_value": {"+1": "In r²SCAN an electron lies in the film, away from the guest, in most or all of the cells."}, "doubts": ["Some of these results are doubtful; see the notes after them."], "notes_on_the_results": {"doubts": ["At charge 0 in cell 2, in r²SCAN, r²SCAN+rVV10, PBEsol and HSE06, an electron lies in the film, away from the guest."]}, "run_times": ["the guest's starting places, by geometry alone, 2 runs: 10 to 11 s each on 4 vCPUs (Intel Xeon).", "relaxations with a learned potential, and not DFT, 12 runs (106 atoms): 5 to 23 s each on one shared H100.", "relaxations at each charge, in r²SCAN at the searches' cutoff, in our DFT code, 2 runs (106 atoms): 287 to 323 s each on 8 vCPUs (AMD EPYC).", "relaxations at each charge, in r²SCAN at the searches' cutoff, in our DFT code, 5 runs (106 atoms): 33 to 160 s each on 4 vCPUs (AMD EPYC 9755).", "single points in r²SCAN, then r²SCAN+rVV10, then PBEsol, with the search for lower states, in our DFT code, 6 runs (105 to 106 atoms): 45 to 312 s each on 8 vCPUs (AMD EPYC, AMD EPYC 9755, Intel Xeon).", "single points in HSE06, then DD-PBE0, with the search for lower states, in our DFT code, 2 runs (105 atoms): 14 to 19 s each on one H200.", "relaxations of the film with the guest taken out, in r²SCAN at the searches' cutoff, in our DFT code, 3 runs (105 atoms): 136 to 225 s each on 4 vCPUs (AMD EPYC, AMD EPYC 9755).", "single points in HSE06, then DD-PBE0, with the search for lower states, in our DFT code, 4 runs (106 atoms): 14 to 17 s each on one H100.", "single points in r²SCAN, with the search for lower states, in our DFT code, 2 runs (105 atoms): 38 to 44 s each on 8 vCPUs (AMD EPYC 9755).", "the free atom in r²SCAN, in our DFT code (1 atoms): 39 s on 8 vCPUs (AMD EPYC).", "the free atom in r²SCAN+rVV10, in our DFT code (1 atoms): 51 s on 8 vCPUs (AMD EPYC).", "the free atom in PBEsol, in our DFT code (1 atoms): 7 s on 8 vCPUs (AMD EPYC).", "the free atom in HSE06, in our DFT code (1 atoms): 27 s on 8 vCPUs (AMD EPYC).", "the free atom in DD-PBE0, in our DFT code (1 atoms): 27 s on 8 vCPUs (AMD EPYC).", "the guest's own crystal, relaxed in r²SCAN, in our DFT code (2 atoms): 18 s on 8 vCPUs (AMD EPYC).", "the guest's own crystal, relaxed in r²SCAN+rVV10, in our DFT code (2 atoms): 13 s on 8 vCPUs (AMD EPYC).", "the guest's own crystal, relaxed in PBEsol, in our DFT code (2 atoms): 9 s on 8 vCPUs (AMD EPYC)."]}